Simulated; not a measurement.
{"formula": "CaMnNiAs2", "space_group": "I-4m2", "property": "magnetocrystalline anisotropy and orbital moments", "method": {"name": "r²SCAN with spin–orbit coupling, in the projected form, by second variation, summed by tetrahedra", "program": "dft", "known_error": "On 20 ferromagnetic metals in our tests, given their measured structures and orders, it had the measured easy direction for 16 and the anisotropy constant within a factor of two for 10, but another order can reverse its sign. r²SCAN has no unique form for spins that can tilt. On 60 random magnets with small cells, in the DFT code but with smearing, older PAW data and coarser k-meshes, the spin–orbit part in its multicollinear form, which we trust less, differed from the projected form's by a median of 21%, and had the other sign for 6. In the projected form, second variation came within 10% of self-consistent runs for 56 of the 58 of those that had both."}, "notes": ["These values belong to the calculated collinear order, which may well not be the real one, and another order would have others.", "The anisotropy is for 0 K, and includes the dipolar energy. We haven't tested the orbital moments against measurements.", "The remaining notes are on the crystal's structure and ground state.", "r²SCAN can give a metal moments that are too large, or that the real one lacks, and can choose the wrong order."], "caution": "Some of these results are doubtful; see the notes after them.", "values": {"anisotropy_constant_MJ_per_m3": -0.07, "anisotropy_energy_meV_per_magnetic_atom": -0.039, "easy_plane_at_right_angles_to": "c", "direction_is_clear_of_the_k_point_error": true, "field_that_turns_it_out_of_the_plane_T": 0.39, "spin_magnetisation_T": 0.46, "orbital_moments_μB": {"spins along c": {"Mn": 0.015, "Ni": -0.001, "As": 0.001}, "spins along a": {"Mn": 0.017, "Ni": 0.015, "As": 0.003}}}, "structure": {"cell": {"a": 3.98, "c": 11.41}, "sites": [["Ca", "2a", 0, 0, 0], ["Mn", "2c", 0, 0.5, 0.25], ["Ni", "2d", 0, 0.5, 0.75], ["As", "4e", 0, 0, 0.3711]], "relaxed_in": "r²SCAN", "starting_structure": "a calculated one from the Alexandria database"}, "ground_state": {"method": "r²SCAN", "program": "dft", "energy_above_hull_meV_per_atom": 100, "magnetic_order": "ferromagnetic", "kind_of_order_is_decided_in_this_method": false}, "notes_on_the_results": {"notes": ["Spin–orbit coupling is added to the collinear state by second variation. In r²SCAN the spin moments within atomic spheres are Mn 3.54, Ni −0.05, As −0.08 μB.", "The spins lie in the plane at right angles to c. Along c they cost 0.0394 meV per magnetic atom more, so K = −0.070 MJ/m³, to within about 0.011 from the k-points and how they are summed.", "In meV per magnetic atom, the energy along a less that along c is made of −0.0115 from spin–orbit coupling in second variation with smearing, −0.0078 from removing the smearing and −0.0202 from the dipolar fields between the atoms (without a sample's shape). Half the change in each element's spin–orbit energy is Ca −0.0021, Mn +0.1221, Ni −0.1832, As +0.0548. That splits what two elements cause together equally between them, and would add up to the first part if second order were exact. The shares leave out what removing the smearing adds, so they are at best a rough guide to which element causes the anisotropy.", "Orbital moments are means over a site's atoms, projected on orthogonalised (Löwdin) atomic orbitals, in second variation, and positive where parallel to the atom's spin.", "As a magnet it has no easy axis, and so no magnetic hardness.", "The elements' parts nearly cancel, so second variation may be far off a self-consistent result.", "The dipolar part is summed over the spin density of the run without spin–orbit coupling. It leaves out each atom's field on itself, taking an atom to be all the points that lie nearest to it. With touching spheres as the atoms, it would be −0.0158 meV per magnetic atom, in place of −0.0202.", "In its projected form, r²SCAN sees the spin density only along the direction that is being tested, so a tilt of the spins away from that direction has no exchange field.", "The finest k-mesh has 4,096 points. The directions' energies are summed on it by tetrahedra, which have no smearing but converge more slowly with the k-mesh. The density, the spin and orbital moments and the elements' shares have a Gaussian smearing of 0.1 eV. The PAW data and the cutoff, of 528 eV, are the defaults of the DFT code.", "The remaining notes are on the crystal's structure and ground state.", "The magnetic order is undecided, since the lowest states are too close to rank with confidence."]}, "run_times": {"this_property": ["r²SCAN single point (5 atoms, 512 k-points, spin-polarised): 18 s on 4 vCPUs (Intel Xeon).", "NumPy and SciPy, dipolar sum over the spin density: 2 s on 4 vCPUs (Intel Xeon).", "r²SCAN single point with force-theorem magnetic anisotropy, continued from the converged state, 2 runs (5 atoms, 512 k-points, spin-polarised): 44 s and 2.1 min (4,096-point k-mesh for the non-self-consistent bands) on 4 vCPUs (Intel Xeon).", "Together these used 13 vCPU-minutes."]}}